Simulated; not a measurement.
{"formula": "Ca5Ta4O15", "space_group": "P-3m1", "property": "lattice thermal conductivity", "of": {"temperature_K": 300}, "method": {"name": "harmonic phonons by finite displacements in r²SCAN", "program": "Our DFT code for the forces and phonopy 4.13 for the interpolation, with our own scripts for the force constants and sums", "known_error": "In our tests of r²SCAN, 11 of 136 crystals with a measured structure had an imaginary mode, and in 7 crystals whose lowest mode was at 20i to 73i cm⁻¹, VASP's lay within 9 cm⁻¹ of it."}, "notes": ["The values leave out spin–orbit coupling.", "The remaining notes are on the crystal's structure and ground state.", "In a wide-gap oxide of Ti, V, Nb, Ta, Mo or W, the gap in r²SCAN is typically 0 to 15% below the measured edge of absorption, by our tests.", "With spin–orbit coupling a gap in r²SCAN is usually too narrow, so it needn't be nearer the real one than the gap without."], "caution": "Some of these results are doubtful; see the notes after them.", "structure": {"cell": {"a": 5.575, "c": 11.34}, "sites": [["Ca", "1a", 0, 0, 0], ["Ca", "2d", "1/3", "2/3", 0.2385], ["Ca", "2d", "1/3", "2/3", 0.5463], ["Ta", "2c", 0, 0, 0.319], ["Ta", "2d", "1/3", "2/3", 0.8951], ["O", "3e", 0.5, 0, 0], ["O", "6i", 0.1625, 0.8375, 0.8058], ["O", "6i", 0.1723, 0.8277, 0.3941]], "relaxed_in": "r²SCAN", "starting_structure": "a calculated one from the Materials Project"}, "values": {"conductivity_W_per_m_K": null}, "ground_state": {"method": "r²SCAN", "program": "our DFT code", "energy_above_hull_meV_per_atom": 90, "magnetic_order": "none"}, "notes_on_the_results": {"notes": ["No conductivity was calculated, since the Boltzmann equation needs every phonon to be real.", "There are imaginary modes at 4 of the 4 wavevectors that were calculated. The lowest calculated mode is 204i cm⁻¹ at A. It has 100% of its kinetic energy on O, and moves the atoms mostly perpendicular to c. O moves furthest. So the crystal would distort at 0 K, unless zero-point motion prevents it. Heat can make such a structure stable, which harmonic phonons can't show.", "The remaining notes are on the crystal's structure and ground state.", "Another structure of this formula, one built by analogy with a form of Sr₅Ta₄O₁₅, in space group P-3c1, lies 88 meV per atom below the crystal."]}, "run_times": {"this_property": ["Our DFT code, r²SCAN single point, 23 runs (24 atoms, 32 k-points): 12 to 23 s each on 4 vCPUs (AMD EPYC), summing to 6.9 min.", "Our DFT code, r²SCAN single point, 55 runs (48 atoms, 16 k-points): 9 to 22 s each on 16 vCPUs (AMD EPYC), summing to 14 min.", "Our DFT code, r²SCAN DFPT permittivity and Born charges with their ground state (24 atoms, 36 k-points, further k-points of its own for the field's response): 19 s on 16 vCPUs (AMD EPYC).", "phonopy, phonon spectrum and thermal properties from given force constants (24 atoms): 7 s on 4 vCPUs (AMD EPYC).", "phonopy, phonon density of states from given force constants (24 atoms): 3 s on 4 vCPUs (AMD EPYC).", "Together these used 4.3 vCPU-hours."]}}